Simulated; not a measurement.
{"formula": "SrCeF6", "space_group": "Fm-3m", "property": "spin–orbit splittings at the band edges", "method": {"name": "r²SCAN with spin–orbit coupling", "program": "dft", "known_error": "In our tests on 11 semiconductors with no atom heavier than tellurium, r²SCAN's split-off energies were typically 5% under the measured ones (in Carrier and Wei, arXiv:cond-mat/0403409), while its gaps are usually too narrow, and its spin splittings have had only one test against measurement (Sakano et al., arXiv:1205.3005)."}, "notes": ["The bands, and so the gap, were made self-consistent with spin–orbit coupling, with no atom moved.", "The crystal has an inversion, which with time reversal keeps every level twofold, so no band's spins are split.", "The remaining notes are on the crystal's structure and ground state.", "The gap of a halide in r²SCAN is typically 25 to 35% too narrow, by our tests."], "caution": "The crystal's structure or ground state is in some doubt; see the notes after the results.", "structure": {"cell": {"a": 9.167}, "sites": [["Sr", "4a", 0, 0, 0], ["Ce", "4b", 0.5, 0.5, 0.5], ["F", "24e", 0.2636, 0, 0]], "relaxed_in": "r²SCAN", "starting_structure": "a calculated one from the Alexandria database"}, "values": {"r²SCAN_gap_without_the_coupling_eV": 3.6, "r²SCAN_gap_with_the_coupling_eV": 3.45, "valence_top_at": "X", "conduction_bottom_at": "Γ", "valence_spin_splitting_meV": 0, "valence_spin_splitting_coefficient_α_eV_Å": 0, "conduction_spin_splitting_meV": 0, "conduction_spin_splitting_coefficient_α_eV_Å": 0}, "ground_state": {"method": "r²SCAN", "program": "dft", "energy_above_hull_meV_per_atom": 97, "magnetic_order": "none"}, "notes_on_the_results": {"notes": ["Without the coupling, neither edge is a threefold level that lies clear of the other bands, so no split-off energy is given.", "The remaining notes are on the crystal's structure and ground state.", "The crystal lies 97 meV per atom above another structure of this formula, one from our own calculations in space group P2_1/m."]}, "run_times": {"this_property": ["r²SCAN+SOC single point with band energies (8 atoms, 4×4×4 k-mesh, with a search for the band edges over many further k-points): 5 s on 16 vCPUs (AMD EPYC)."]}}